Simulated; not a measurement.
{"property": "migration barrier, by several methods", "host": "MgO", "host_structure": "rock-salt", "defect": "interstitial As", "charge": -1, "unpaired_electrons": 0, "definition": "The highest point of the lowest path that was found on which the guest can travel without end in at least one direction, counted from the defect's lowest form (a form is a relaxed local minimum), at a fixed charge and spin. As for diffusion in equilibrium, the path needn't pass through that form, though a guest that starts there has to get out of it first. The guest may take a host atom's site while that atom stays beside it (within 3.3 Å for the lowest form, unless the path has a lower one, and about 4.7 Å on the way, or 0.3 Å more in the larger cell). It leaves out the energy to form the defect, and any trapping at others. That path is r²SCAN's, for travel in all three dimensions. A rough first look in r²SCAN tried the charges +5, +3, +1 and −1. This one was taken as the lowest of those over part of the gap. It needn't be the stable one at a given Fermi level.", "in_every_method": "The structures are r²SCAN's, in fixed supercells on the host's r²SCAN lattice, and the other methods' values are at those. A method shares the doubts of those that it builds on. There is no zero-point, thermal or spin–orbit term, and the two functionals have no added dispersion term. The values are for supercells with no spin polarisation, and a state with opposite moments on two parts of the defect can be lower. A charged cell has a uniform background, and no correction, which would nearly cancel in a barrier.", "check_against_measurements": "The only measured barriers of interstitials in oxides were of H, Li and He in TiO₂, SnO₂ and In₂O₃. The methods agreed far better with each other than with those. The search can miss a lower form or path, which no later method would mend, and a measured barrier can include trapping or be along a harder direction.", "methods": [{"method": "r²SCAN", "program": "dft", "how": "Plane-wave PAW DFT, on the host's r²SCAN lattice, with the supercell fixed and all atoms free. Forms were relaxed from many starts and joined by climbing-image elastic bands, in r²SCAN at 420 eV, in 128 sites with one mean-value k-point. The search then went on from its low forms and hops in 250 sites with the Γ point. In all it took 68 relaxations and 47 bands in r²SCAN. r²SCAN's barrier is from single points on the deciding structures, at 520 eV with one mean-value k-point. Those runs were made earlier, and aren't among the times below.", "known_error": "It missed 5 measured barriers in oxides by 0.42 eV on average (at worst 1.16 too low).", "barrier_eV": 1.04}, {"method": "HSE06", "program": "dft", "how": "r²SCAN's value, plus the change from r²SCAN to HSE06 in self-consistent single points, in 128 sites at 520 eV with one mean-value k-point.", "known_error": "It missed 5 measured barriers in oxides by 0.44 eV on average (at worst 1.17 too low).", "barrier_eV": 0.99}, {"method": "RPA+ on r²SCAN's orbitals", "program": "dft", "how": "r²SCAN's value, plus the change from r²SCAN to exact exchange with random-phase correlation and a local short-range correction, evaluated once on r²SCAN's orbitals. That is for the whole cell of 128 sites at 500 eV, without the cores' correlation, at the one k-point (½, ½, 0).", "known_error": "It missed 5 measured barriers in oxides by 0.47 eV on average (at worst 1.16 too low). Another k-point moved its change by up to 0.24 eV in a test with a small gap, and by 0.03 or less in four others.", "barrier_eV": 1.03, "each_run_with_its_scf": ["39.1 minutes on 32 vCPUs, with 31 GiB", "40.4 minutes on 32 vCPUs, with 31 GiB"]}, {"method": "RPA+ on HSE06's orbitals", "program": "dft", "how": "HSE06's value, plus the change from HSE06 to exact exchange with random-phase correlation and a local short-range correction, evaluated once on HSE06's orbitals. That is for the whole cell of 128 sites at 500 eV, without the cores' correlation, at the one k-point (½, ½, 0).", "known_error": "It missed 5 measured barriers in oxides by 0.47 eV on average (at worst 1.16 too low). Other k-points moved its change by up to 0.05 eV in five hops in Si and Ge.", "barrier_eV": 1.03, "each_run_with_its_scf": ["45.8 minutes on 60 vCPUs, with 44 GiB", "56.1 minutes on 60 vCPUs, with 44 GiB"]}, {"method": "CCSD(T) embedded in RPA+", "program": "dft", "how": "The value in RPA+ on HSE06's orbitals, plus the change when coupled cluster with singles, doubles and perturbative triples replaces it for 88 electrons on and around 1 As, 2 O and 7 Mg, in the same cell and at the same k-point. It keeps about 8 to 11 virtual natural orbitals for each occupied one, with an MP2 correction for more. The rest of the crystal stays in RPA+.", "known_error": "It missed 5 measured barriers in oxides by 0.46 eV on average (at worst 1.13 too low). A larger region or more virtual orbitals moved it by up to 0.03 eV in five simple closed-shell hops.", "barrier_eV": 1.03, "each_run_with_its_scf_and_rpa": ["169.7 minutes on 60 vCPUs, with 54 GiB", "193.1 minutes on 60 vCPUs, with 54 GiB"]}], "warnings_in_those_runs": {"correlation_precision": "With these settings, the correlated method runs partly below double precision."}, "structures": {"about": "r²SCAN's places in the smaller cell, in Å, of the atoms near the change, at the minimum and then at the saddle, where like atoms are paired by nearness. The saddle needn't lie beside the minimum, so the arrows needn't show a single hop, and an atom's periodic image may be nearer to the guest than the place that is shown. A star marks CCSD(T)'s region.", "unit_cell_ang": [[4.204, 0.0, 0.0], [0.0, 4.204, 0.0], [0.0, 0.0, 4.204]], "supercell_ang": [[0.0, 8.409, 8.409], [8.409, 0.0, 8.409], [8.409, 8.409, 0.0]], "atoms": ["As* 0.00 0.00 0.00 → -0.11 -0.87 -0.87", "O* -1.02 1.04 1.02 → -0.18 0.55 0.55", "Mg* -0.13 2.47 0.13 → -0.17 2.39 0.18", "Mg* -0.14 0.14 2.47 → -0.17 0.19 2.39", "Mg* -2.46 0.15 0.14 → -2.21 0.18 0.18", "O* -0.18 -2.00 -2.00 → -0.18 -2.29 -2.30", "Mg* -2.20 2.21 2.20 → -2.26 2.28 2.27", "Mg* 2.22 0.25 0.25 → 1.91 0.15 0.15", "Mg* -0.25 0.26 -2.22 → -0.50 0.64 -2.39", "Mg* -0.26 -2.22 0.26 → -0.49 -2.38 0.64", "O -0.03 2.49 2.49 → -0.18 2.35 2.35", "O -2.48 2.48 0.04 → -2.29 2.32 0.16", "O -2.47 0.04 2.48 → -2.29 0.16 2.31", "Mg 1.90 -1.90 -1.90 → 1.91 -1.89 -1.90", "Mg -2.26 -1.92 -1.92 → -2.21 -1.92 -1.93", "O 2.01 2.37 0.19 → 1.93 2.31 0.16", "O 2.01 0.19 2.36 → 1.93 0.16 2.31", "O 2.01 0.18 -2.01 → 2.16 0.31 -2.05", "O 2.01 -2.00 0.18 → 2.16 -2.05 0.30", "O -2.36 -2.01 0.19 → -2.45 -2.10 0.36", "O -2.36 0.19 -2.01 → -2.45 0.36 -2.11", "O -0.19 -2.01 2.36 → -0.19 -1.97 2.44", "O -0.19 2.37 -2.01 → -0.19 2.44 -1.98", "Mg 1.93 2.32 2.32 → 1.89 2.27 2.27"]}, "run_times": ["r²SCAN single point, in the DFT code, 2 runs (129 atoms): 13 to 14 s each on 16 vCPUs (AMD EPYC).", "HSE06 single point, in the DFT code, 2 runs (129 atoms): 68 to 80 s each on 16 vCPUs (AMD EPYC).", "RPA+ single point on r²SCAN's orbitals, in the DFT code, 2 runs (129 atoms): 2,348 to 2,423 s each on 32 vCPUs (AMD EPYC).", "RPA+ single point on HSE06's orbitals, in the DFT code, 2 runs (129 atoms): 2,746 to 3,368 s each on 60 vCPUs (Intel Xeon).", "CCSD(T) within RPA+ single point on HSE06's orbitals, in the DFT code, 2 runs (129 atoms): 10,182 to 11,585 s each on 60 vCPUs (Intel Xeon)."]}